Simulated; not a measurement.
{"material": "amorphous In₀.₈Ta₀.₂O₁.₇ on AlGaAs₂", "family": "amorphous insulators on silicon, germanium and other cubic channels", "design": {"channel": "AlGaAs2", "host": "In", "guest": "Ta", "share": 0.2, "nitrogen": 0}, "what": "one periodic stack of amorphous In₀.₈Ta₀.₂O₁.₇ and AlGaAs₂(001), with two interfaces", "formula": "Al24Ga24In40Ta10As40O97", "method": "A stack is periodic, with two abrupt interfaces on AlGaAs₂(001), and has no native oxide, interlayer, hydrogen or fixed charge. Both of the channel's faces end in Al and Ga. The insulator has just enough extra anions to take the electrons of the faces' cut bonds. The channel is an unstrained, ordered cell of eight atoms, and not a random alloy. The insulator was melted and quenched between the faces by the learned potential PET-MAD, with every mass set to 25 u, under restraints that keep the channel whole, its back bonds free of anions, the anions apart and the film unpolarised. Then r²SCAN relaxed it for up to about eight steps at one k-point, with the channel's inner planes held, and lined up the two sides by the potentials at their atoms. The insulator's edges are medians over 6 cells of the glass alone, which PET-MAD quenched and r²SCAN relaxed. They are from PBE0 with 1/ε∞ of exact exchange, in one snapshot of PET-MAD's zero-point and 300 K vibrations. The channel's edges are HSE06's at r²SCAN's lattice, with the valence edge raised as spin–orbit coupling raises r²SCAN's. The code is our DFT code, but for the channel's lattice and spin–orbit shift and the glass's ε∞, which are VASP's.", "check_against_measurements": {"summary": "This method failed its check, against internal photoemission from one group on 12 channels and photoemission from seven groups on silicon. Between channels, a change in the insulator's conduction edge over the channel's valence edge was 0.68 eV off (root mean square), where 0.5 was allowed and predicting no change gives 0.70. A change of insulator was 0.69 eV off for electrons, against 0.64, and 0.87 for holes, against 0.92. Without silica, both were about twice as far off as predicting no change. Against internal photoemission, the conduction edges of insulators other than silica lay 0.5 eV too low on silicon, on average, and 0.5 eV too high on germanium. Barriers for holes were 0.7 eV too high on average, and Al₂O₃'s and HfO₂'s on silicon 0.9 to 2.3 eV too high. Nine of the alloy channels weren't compared, SiGe among them. The channel's gap, which the barrier for electrons subtracts, is unchecked, as are the density, the permittivity and the bonds.", "properties": {}}, "caveats": ["The potential feels no long-range field, and it sets where the ions near the interface end up, and so the interface's dipole. Melting eight pairs again in r²SCAN moved their mean barriers by up to 0.7 eV, and the standard errors leave that out.", "A stack has a gap if r²SCAN gives it over 0.3 eV at its one k-point. The others are averaged in, and the mean is unsound if they are the majority.", "By our own rule, a cell is partly crystallised if its cations' strongest Bragg peak is over half a perfect crystal's. Glassy ones have 0.15 to 0.4 of it, and some lie between.", "The hybrid's gaps of these glasses can miss those of real films by about 2 eV either way. Silica's is 9.9 eV against a measured 8.9 (Afanas'ev and Stesmans, 2000)."], "this_stack": {"electron_barrier_ev": -1.045, "hole_barrier_ev": 2.857, "r2scan_gap_at_one_k_point_ev": 0.375}, "mean_of_all_stacks": {"electron_barrier_ev": null, "hole_barrier_ev": null, "percent_with_a_gap": 40.0}, "partly_crystallised": false, "strongest_bragg_peak_of_the_cations": 0.236, "mean_atom_of_the_channel_faces": {"bonds_to_insulator_anions": 1.938, "bonds_to_insulator_cations": 0.0, "bonds_along_the_face": 0.0, "share_with_under_four_bonds": 0.062}, "largest_force_left_ev_angstrom": 0.074, "quench_ps": 13.8, "structure_from_learned_potential": {"lattice_angstrom": [[11.347, 0.0, 0.0], [0.0, 11.347, 0.0], [0.0, 0.0, 32.681]], "sites_fractional": [["Al", 0.0088, 0.0471, 0.4427], ["Ga", 0.2268, 0.2312, 0.4296], ["Al", 0.9714, 0.4405, 0.4363], ["Ga", 0.2712, 0.7642, 0.4313], ["Al", 0.456, 0.9779, 0.4456], ["Ga", 0.741, 0.2688, 0.4282], ["Al", 0.52, 0.51, 0.4363], ["Ga", 0.7189, 0.7318, 0.4278], ["As", 0.1192, 0.3713, 0.3874], ["As", 0.3768, 0.1197, 0.3934], ["As", 0.1159, 0.885, 0.3973], ["As", 0.3753, 0.6164, 0.3913], ["As", 0.6154, 0.3834, 0.3854], ["As", 0.8665, 0.1236, 0.3908], ["As", 0.6088, 0.8848, 0.3927], ["As", 0.8784, 0.6159, 0.3955], ["Al", 0.993, 0.2439, 0.3466], ["Ga", 0.2444, 0.9956, 0.3492], ["Al", 0.9995, 0.751, 0.3514], ["Ga", 0.2485, 0.5003, 0.3474], ["Al", 0.4959, 0.2465, 0.347], ["Ga", 0.7454, 0.9953, 0.3488], ["Al", 0.4974, 0.7494, 0.3486], ["Ga", 0.7544, 0.5036, 0.3469], ["As", 0.1246, 0.125, 0.3038], ["As", 0.3754, 0.375, 0.3038], ["As", 0.1246, 0.625, 0.3038], ["As", 0.3754, 0.875, 0.3038], ["As", 0.6246, 0.125, 0.3038], ["As", 0.8754, 0.375, 0.3038], ["As", 0.6246, 0.625, 0.3038], ["As", 0.8754, 0.875, 0.3038], ["Al", 0.0, 0.0, 0.2604], ["Ga", 0.25, 0.25, 0.2604], ["Al", 0.0, 0.5, 0.2604], ["Ga", 0.25, 0.75, 0.2604], ["Al", 0.5, 0.0, 0.2604], ["Ga", 0.75, 0.25, 0.2604], ["Al", 0.5, 0.5, 0.2604], ["Ga", 0.75, 0.75, 0.2604], ["As", 0.1246, 0.375, 0.217], ["As", 0.3754, 0.125, 0.217], ["As", 0.1246, 0.875, 0.217], ["As", 0.3754, 0.625, 0.217], ["As", 0.6246, 0.375, 0.217], ["As", 0.8754, 0.125, 0.217], ["As", 0.6246, 0.875, 0.217], ["As", 0.8754, 0.625, 0.217], ["Al", 0.0, 0.25, 0.1736], ["Ga", 0.25, 0.0, 0.1736], ["Al", 0.0, 0.75, 0.1736], ["Ga", 0.25, 0.5, 0.1736], ["Al", 0.5, 0.25, 0.1736], ["Ga", 0.75, 0.0, 0.1736], ["Al", 0.5, 0.75, 0.1736], ["Ga", 0.75, 0.5, 0.1736], ["As", 0.1246, 0.125, 0.1302], ["As", 0.3754, 0.375, 0.1302], ["As", 0.1246, 0.625, 0.1302], ["As", 0.3754, 0.875, 0.1302], ["As", 0.6246, 0.125, 0.1302], ["As", 0.8754, 0.375, 0.1302], ["As", 0.6246, 0.625, 0.1302], ["As", 0.8754, 0.875, 0.1302], ["Al", 0.0025, 0.0004, 0.0865], ["Ga", 0.2525, 0.2504, 0.0846], ["Al", 0.9985, 0.503, 0.0868], ["Ga", 0.2541, 0.748, 0.0887], ["Al", 0.4954, 0.0059, 0.087], ["Ga", 0.7502, 0.255, 0.0849], ["Al", 0.5039, 0.4979, 0.0842], ["Ga", 0.7526, 0.7478, 0.0863], ["As", 0.1237, 0.3801, 0.0436], ["As", 0.3872, 0.1363, 0.0391], ["As", 0.1332, 0.8739, 0.0473], ["As", 0.3804, 0.6321, 0.0438], ["As", 0.6316, 0.3799, 0.0369], ["As", 0.8888, 0.1349, 0.0419], ["As", 0.6188, 0.8732, 0.0463], ["As", 0.8856, 0.6347, 0.0423], ["Al", 0.9933, 0.2795, 0.9945], ["Ga", 0.2728, 0.9819, 0.0057], ["Al", 0.0286, 0.7487, 0.9983], ["Ga", 0.2289, 0.5317, 0.0045], ["Al", 0.5417, 0.2303, 0.9893], ["Ga", 0.7222, 0.0321, 0.0154], ["Al", 0.4842, 0.7716, 0.9977], ["Ga", 0.7831, 0.4963, 0.9972], ["O", 0.2121, 0.1882, 0.7144], ["O", 0.2166, 0.6869, 0.4778], ["O", 0.7129, 0.4348, 0.6261], ["O", 0.638, 0.1167, 0.9807], ["O", 0.8597, 0.3504, 0.4527], ["O", 0.7756, 0.3696, 0.8815], ["O", 0.744, 0.6085, 0.8665], ["O", 0.0753, 0.2092, 0.9577], ["O", 0.4925, 0.3114, 0.6424], ["O", 0.9227, 0.4615, 0.5766], ["O", 0.8979, 0.3871, 0.9751], ["In", 0.1239, 0.31, 0.5116], ["In", 0.4519, 0.9161, 0.6918], ["O", 0.3852, 0.6272, 0.7962], ["O", 0.3049, 0.0634, 0.7773], ["In", 0.6565, 0.9115, 0.5825], ["O", 0.8541, 0.6421, 0.642], ["In", 0.4602, 0.1825, 0.8888], ["O", 0.1043, 0.6156, 0.5573], ["Ta", 0.6669, 0.1761, 0.6974], ["O", 0.5798, 0.7049, 0.965], ["O", 0.448, 0.5307, 0.7073], ["O", 0.0494, 0.4585, 0.4828], ["In", 0.492, 0.6753, 0.7447], ["O", 0.6087, 0.6676, 0.6296], ["In", 0.9234, 0.9204, 0.9161], ["O", 0.4468, 0.0094, 0.9055], ["In", 0.2197, 0.8607, 0.6196], ["In", 0.8052, 0.1494, 0.5116], ["O", 0.2207, 0.0091, 0.952], ["O", 0.7243, 0.1628, 0.6416], ["O", 0.2449, 0.022, 0.5848], ["In", 0.8319, 0.4501, 0.6765], ["In", 0.6302, 0.6958, 0.5136], ["O", 0.5532, 0.5357, 0.8993], ["O", 0.9845, 0.2104, 0.5398], ["O", 0.1133, 0.377, 0.7938], ["O", 0.836, 0.7837, 0.7083], ["O", 0.0095, 0.61, 0.897], ["O", 0.5158, 0.8171, 0.5504], ["Ta", 0.6617, 0.4642, 0.8601], ["In", 0.2782, 0.5266, 0.683], ["O", 0.2232, 0.9576, 0.8721], ["O", 0.6927, 0.5732, 0.7013], ["O", 0.0102, 0.1393, 0.6214], ["O", 0.7639, 0.305, 0.7089], ["O", 0.9812, 0.0217, 0.7004], ["Ta", 0.319, 0.9183, 0.9191], ["O", 0.1333, 0.6355, 0.8127], ["Ta", 0.0939, 0.0016, 0.8399], ["O", 0.2823, 0.7746, 0.5648], ["In", 0.7523, 0.5825, 0.5882], ["O", 0.1894, 0.3638, 0.5708], ["O", 0.9364, 0.951, 0.5754], ["O", 0.307, 0.532, 0.87], ["In", 0.0056, 0.6985, 0.6822], ["In", 0.3913, 0.9609, 0.5481], ["O", 0.5048, 0.1265, 0.8283], ["O", 0.555, 0.7653, 0.8822], ["Ta", 0.7274, 0.7419, 0.667], ["In", 0.4456, 0.6904, 0.5926], ["O", 0.8958, 0.5829, 0.8011], ["O", 0.284, 0.2872, 0.4804], ["In", 0.52, 0.3028, 0.7939], ["O", 0.7535, 0.8886, 0.6379], ["In", 0.5921, 0.2009, 0.599], ["In", 0.3848, 0.2352, 0.694], ["O", 0.9836, 0.8694, 0.8588], ["O", 0.2047, 0.567, 0.7397], ["Ta", 0.1235, 0.2203, 0.9021], ["In", 0.266, 0.4842, 0.8075], ["In", 0.0766, 0.0511, 0.5576], ["O", 0.5203, 0.0367, 0.5882], ["O", 0.1409, 0.9152, 0.5178], ["O", 0.3802, 0.8703, 0.9775], ["O", 0.4852, 0.2977, 0.5547], ["O", 0.1561, 0.1632, 0.8444], ["In", 0.9765, 0.6946, 0.8416], ["In", 0.3567, 0.3682, 0.5977], ["Ta", 0.6684, 0.6972, 0.9157], ["In", 0.5586, 0.4931, 0.6579], ["O", 0.7259, 0.002, 0.5345], ["O", 0.7308, 0.0526, 0.7237], ["In", 0.7547, 0.5795, 0.7627], ["Ta", 0.1509, 0.7507, 0.5235], ["O", 0.9815, 0.8606, 0.9686], ["In", 0.1911, 0.2151, 0.7802], ["In", 0.0394, 0.5194, 0.7666], ["O", 0.0461, 0.0817, 0.7846], ["In", 0.9471, 0.5608, 0.5216], ["O", 0.1376, 0.5994, 0.6515], ["O", 0.507, 0.4157, 0.4782], ["O", 0.387, 0.8574, 0.8247], ["O", 0.36, 0.8, 0.7304], ["In", 0.4606, 0.2391, 0.4916], ["Ta", 0.0068, 0.9444, 0.7506], ["In", 0.9043, 0.4641, 0.9142], ["Ta", 0.4332, 0.9953, 0.8004], ["O", 0.7524, 0.7553, 0.562], ["In", 0.1837, 0.6062, 0.9155], ["O", 0.4475, 0.0555, 0.4932], ["O", 0.6627, 0.2285, 0.4783], ["O", 0.6044, 0.6285, 0.4523], ["O", 0.1246, 0.6412, 0.979], ["In", 0.101, 0.2301, 0.6673], ["O", 0.2569, 0.347, 0.6567], ["O", 0.0565, 0.8399, 0.6423], ["O", 0.5196, 0.3438, 0.859], ["O", 0.8719, 0.9047, 0.7779], ["O", 0.9828, 0.3648, 0.6481], ["O", 0.4947, 0.2844, 0.9425], ["O", 0.9305, 0.5493, 0.7178], ["O", 0.7368, 0.2682, 0.5594], ["O", 0.1269, 0.8868, 0.797], ["In", 0.8603, 0.8723, 0.5208], ["In", 0.0868, 0.4912, 0.6045], ["In", 0.8906, 0.2803, 0.5967], ["O", 0.5372, 0.9584, 0.7589], ["O", 0.6455, 0.7205, 0.7763], ["O", 0.38, 0.8544, 0.4569], ["O", 0.6487, 0.4495, 0.8001], ["O", 0.0097, 0.0722, 0.8904], ["O", 0.5379, 0.253, 0.7324], ["O", 0.5591, 0.5675, 0.555], ["O", 0.5962, 0.8025, 0.6999], ["O", 0.3879, 0.8283, 0.6389], ["In", 0.6336, 0.4086, 0.5263], ["O", 0.0788, 0.799, 0.7298], ["In", 0.405, 0.4254, 0.9129], ["O", 0.2881, 0.2602, 0.9022], ["O", 0.9824, 0.7376, 0.5073], ["In", 0.2249, 0.7448, 0.7693], ["O", 0.3882, 0.537, 0.6233], ["O", 0.2982, 0.7519, 0.9064], ["In", 0.4123, 0.6935, 0.8557], ["O", 0.7694, 0.8252, 0.9173], ["O", 0.9192, 0.02, 0.4844], ["O", 0.7434, 0.7975, 0.478], ["O", 0.2803, 0.4897, 0.953], ["In", 0.9269, 0.974, 0.6397], ["O", 0.0486, 0.3582, 0.8928], ["O", 0.3443, 0.3304, 0.7851], ["O", 0.7641, 0.5398, 0.5214], ["O", 0.4973, 0.0888, 0.68], ["O", 0.1043, 0.1592, 0.4577], ["In", 0.708, 0.8827, 0.7507], ["O", 0.7705, 0.5648, 0.946]]}, "structure_after_r2scan": {"lattice_angstrom": [[11.347, 0.0, 0.0], [0.0, 11.347, 0.0], [0.0, 0.0, 32.681]], "sites_fractional": [["Al", 0.0148, 0.0341, 0.4419], ["Ga", 0.2276, 0.2242, 0.4306], ["Al", 0.9691, 0.4357, 0.4358], ["Ga", 0.278, 0.7598, 0.4307], ["Al", 0.4602, 0.9724, 0.4425], ["Ga", 0.7438, 0.2607, 0.4273], ["Al", 0.5272, 0.5096, 0.4362], ["Ga", 0.7221, 0.7365, 0.4301], ["As", 0.121, 0.367, 0.3888], ["As", 0.3761, 0.1176, 0.3927], ["As", 0.1207, 0.8788, 0.3971], ["As", 0.3799, 0.6129, 0.391], ["As", 0.6194, 0.3797, 0.386], ["As", 0.8712, 0.1179, 0.3915], ["As", 0.6117, 0.8822, 0.3922], ["As", 0.8778, 0.616, 0.3972], ["Al", 0.9941, 0.2432, 0.3467], ["Ga", 0.2433, 0.9941, 0.3483], ["Al", 0.9992, 0.7489, 0.3511], ["Ga", 0.2486, 0.4985, 0.3474], ["Al", 0.4959, 0.2467, 0.3469], ["Ga", 0.7459, 0.9954, 0.3479], ["Al", 0.4979, 0.7477, 0.3479], ["Ga", 0.7549, 0.5043, 0.3471], ["As", 0.1246, 0.125, 0.3038], ["As", 0.3754, 0.375, 0.3038], ["As", 0.1246, 0.625, 0.3038], ["As", 0.3754, 0.875, 0.3038], ["As", 0.6246, 0.125, 0.3038], ["As", 0.8754, 0.375, 0.3038], ["As", 0.6246, 0.625, 0.3038], ["As", 0.8754, 0.875, 0.3038], ["Al", 0.0, 0.0, 0.2604], ["Ga", 0.25, 0.25, 0.2604], ["Al", 0.0, 0.5, 0.2604], ["Ga", 0.25, 0.75, 0.2604], ["Al", 0.5, 0.0, 0.2604], ["Ga", 0.75, 0.25, 0.2604], ["Al", 0.5, 0.5, 0.2604], ["Ga", 0.75, 0.75, 0.2604], ["As", 0.1246, 0.375, 0.217], ["As", 0.3754, 0.125, 0.217], ["As", 0.1246, 0.875, 0.217], ["As", 0.3754, 0.625, 0.217], ["As", 0.6246, 0.375, 0.217], ["As", 0.8754, 0.125, 0.217], ["As", 0.6246, 0.875, 0.217], ["As", 0.8754, 0.625, 0.217], ["Al", 0.0, 0.25, 0.1736], ["Ga", 0.25, 0.0, 0.1736], ["Al", 0.0, 0.75, 0.1736], ["Ga", 0.25, 0.5, 0.1736], ["Al", 0.5, 0.25, 0.1736], ["Ga", 0.75, 0.0, 0.1736], ["Al", 0.5, 0.75, 0.1736], ["Ga", 0.75, 0.5, 0.1736], ["As", 0.1246, 0.125, 0.1302], ["As", 0.3754, 0.375, 0.1302], ["As", 0.1246, 0.625, 0.1302], ["As", 0.3754, 0.875, 0.1302], ["As", 0.6246, 0.125, 0.1302], ["As", 0.8754, 0.375, 0.1302], ["As", 0.6246, 0.625, 0.1302], ["As", 0.8754, 0.875, 0.1302], ["Al", 0.0017, 0.0013, 0.0864], ["Ga", 0.2515, 0.25, 0.0845], ["Al", 0.9973, 0.5018, 0.0867], ["Ga", 0.2536, 0.749, 0.0889], ["Al", 0.4954, 0.0045, 0.086], ["Ga", 0.7485, 0.2555, 0.0848], ["Al", 0.5032, 0.4971, 0.0842], ["Ga", 0.7514, 0.7476, 0.0867], ["As", 0.1207, 0.3782, 0.0432], ["As", 0.3824, 0.1323, 0.037], ["As", 0.1306, 0.8725, 0.0464], ["As", 0.3779, 0.631, 0.0439], ["As", 0.6276, 0.3774, 0.0357], ["As", 0.8868, 0.1357, 0.0419], ["As", 0.6191, 0.8704, 0.045], ["As", 0.8784, 0.629, 0.0422], ["Al", 0.9879, 0.2795, 0.9943], ["Ga", 0.2671, 0.9775, 0.0031], ["Al", 0.0177, 0.746, 0.0004], ["Ga", 0.2222, 0.534, 0.0058], ["Al", 0.5388, 0.2241, 0.9891], ["Ga", 0.7246, 0.0284, 0.0144], ["Al", 0.4843, 0.7659, 0.9978], ["Ga", 0.7759, 0.4947, 0.9951], ["O", 0.1879, 0.1774, 0.7143], ["O", 0.2204, 0.6666, 0.4741], ["O", 0.6979, 0.4325, 0.623], ["O", 0.6392, 0.1143, 0.9801], ["O", 0.8584, 0.3451, 0.4537], ["O", 0.7662, 0.3677, 0.8772], ["O", 0.7183, 0.6042, 0.8633], ["O", 0.0702, 0.2033, 0.9584], ["O", 0.4824, 0.302, 0.6424], ["O", 0.9173, 0.4564, 0.5742], ["O", 0.8931, 0.3866, 0.9735], ["In", 0.1292, 0.3144, 0.5115], ["In", 0.4209, 0.8968, 0.6905], ["O", 0.4078, 0.5593, 0.8018], ["O", 0.2636, 0.0239, 0.7791], ["In", 0.6536, 0.9152, 0.5848], ["O", 0.846, 0.634, 0.6431], ["In", 0.4509, 0.1683, 0.8894], ["O", 0.0908, 0.6172, 0.5556], ["Ta", 0.641, 0.1621, 0.6975], ["O", 0.5705, 0.6963, 0.9627], ["O", 0.4363, 0.507, 0.7072], ["O", 0.0467, 0.4554, 0.4825], ["In", 0.4726, 0.6407, 0.7497], ["O", 0.5989, 0.6669, 0.6306], ["In", 0.9138, 0.911, 0.9198], ["O", 0.4506, 0.9939, 0.906], ["In", 0.1918, 0.864, 0.6074], ["In", 0.8045, 0.1456, 0.5104], ["O", 0.2156, 0.9918, 0.9472], ["O", 0.6869, 0.1245, 0.643], ["O", 0.2399, 0.0204, 0.5716], ["In", 0.8166, 0.4415, 0.6747], ["In", 0.6233, 0.7004, 0.5141], ["O", 0.5275, 0.5263, 0.8932], ["O", 0.9888, 0.208, 0.5378], ["O", 0.094, 0.3612, 0.7922], ["O", 0.8179, 0.7588, 0.7136], ["O", 0.9984, 0.6025, 0.8952], ["O", 0.514, 0.8181, 0.5512], ["Ta", 0.6472, 0.4547, 0.8548], ["In", 0.2691, 0.5258, 0.6829], ["O", 0.2479, 0.9534, 0.8633], ["O", 0.6781, 0.5673, 0.6998], ["O", 0.9864, 0.1361, 0.6254], ["O", 0.7424, 0.2913, 0.7019], ["O", 0.9504, 0.9898, 0.7043], ["Ta", 0.3234, 0.9005, 0.9187], ["O", 0.1352, 0.615, 0.8131], ["Ta", 0.0939, 0.988, 0.8418], ["O", 0.2745, 0.766, 0.5593], ["In", 0.7468, 0.5867, 0.5895], ["O", 0.1855, 0.3667, 0.571], ["O", 0.0019, 0.9122, 0.5739], ["O", 0.2839, 0.5083, 0.8716], ["In", 0.9931, 0.6882, 0.6823], ["In", 0.3915, 0.957, 0.5414], ["O", 0.4608, 0.1035, 0.8289], ["O", 0.531, 0.7632, 0.8817], ["Ta", 0.714, 0.7404, 0.6696], ["In", 0.433, 0.6921, 0.5928], ["O", 0.8928, 0.5917, 0.7998], ["O", 0.2876, 0.2839, 0.4807], ["In", 0.4978, 0.2789, 0.7939], ["O", 0.7633, 0.8761, 0.6376], ["In", 0.5865, 0.2005, 0.5977], ["In", 0.364, 0.2294, 0.6962], ["O", 0.9942, 0.8584, 0.8672], ["O", 0.197, 0.5524, 0.7406], ["Ta", 0.1144, 0.2118, 0.9026], ["In", 0.2522, 0.4582, 0.8085], ["In", 0.0803, 0.0401, 0.5365], ["O", 0.5186, 0.0387, 0.5811], ["O", 0.1511, 0.8987, 0.5025], ["O", 0.3772, 0.8614, 0.9765], ["O", 0.4803, 0.2987, 0.554], ["O", 0.1431, 0.155, 0.8438], ["In", 0.9857, 0.6955, 0.8395], ["In", 0.3498, 0.3625, 0.5989], ["Ta", 0.6543, 0.6935, 0.9122], ["In", 0.5473, 0.4868, 0.6572], ["O", 0.7757, 0.0085, 0.551], ["O", 0.7015, 0.0491, 0.7299], ["In", 0.7521, 0.5826, 0.7607], ["Ta", 0.149, 0.7392, 0.5169], ["O", 0.9486, 0.8584, 0.9754], ["In", 0.1655, 0.196, 0.7792], ["In", 0.0291, 0.5102, 0.7667], ["O", 0.0269, 0.0554, 0.7879], ["In", 0.9376, 0.5556, 0.5193], ["O", 0.1247, 0.5896, 0.6523], ["O", 0.5178, 0.4113, 0.4778], ["O", 0.3502, 0.7975, 0.8134], ["O", 0.3455, 0.7585, 0.725], ["In", 0.467, 0.2356, 0.4892], ["Ta", 0.9753, 0.9193, 0.7544], ["In", 0.8918, 0.4577, 0.9118], ["Ta", 0.3876, 0.9629, 0.8064], ["O", 0.7494, 0.7581, 0.5629], ["In", 0.1692, 0.5945, 0.9166], ["O", 0.4542, 0.0534, 0.4896], ["O", 0.6636, 0.2027, 0.4745], ["O", 0.6074, 0.6308, 0.4533], ["O", 0.1164, 0.6425, 0.9792], ["In", 0.0855, 0.2344, 0.667], ["O", 0.2466, 0.3393, 0.6577], ["O", 0.0624, 0.8366, 0.6495], ["O", 0.5173, 0.3231, 0.8553], ["O", 0.8379, 0.8882, 0.7822], ["O", 0.9718, 0.3656, 0.6459], ["O", 0.4896, 0.2747, 0.9415], ["O", 0.9159, 0.5309, 0.7183], ["O", 0.733, 0.2656, 0.5585], ["O", 0.091, 0.8543, 0.8018], ["In", 0.8674, 0.8613, 0.5241], ["In", 0.0783, 0.4938, 0.6026], ["In", 0.8953, 0.2754, 0.5921], ["O", 0.4974, 0.9411, 0.7656], ["O", 0.625, 0.7089, 0.7743], ["O", 0.3852, 0.85, 0.4581], ["O", 0.6504, 0.4426, 0.7964], ["O", 0.0135, 0.0589, 0.8922], ["O", 0.5192, 0.248, 0.7321], ["O", 0.5462, 0.5738, 0.5551], ["O", 0.5879, 0.8194, 0.6972], ["O", 0.3598, 0.8281, 0.6343], ["In", 0.6229, 0.4154, 0.5309], ["O", 0.0548, 0.7747, 0.7343], ["In", 0.3907, 0.4127, 0.9149], ["O", 0.2798, 0.249, 0.9023], ["O", 0.9784, 0.7287, 0.5007], ["In", 0.211, 0.7339, 0.7695], ["O", 0.3784, 0.5338, 0.6234], ["O", 0.2837, 0.7402, 0.9037], ["In", 0.4019, 0.6584, 0.8566], ["O", 0.7562, 0.82, 0.913], ["O", 0.9311, 0.0132, 0.4874], ["O", 0.7369, 0.8108, 0.4804], ["O", 0.2727, 0.4863, 0.9548], ["In", 0.9326, 0.9621, 0.6373], ["O", 0.0378, 0.3481, 0.8926], ["O", 0.3225, 0.3023, 0.7821], ["O", 0.7547, 0.5441, 0.5233], ["O", 0.4627, 0.0743, 0.6843], ["O", 0.1119, 0.1432, 0.4605], ["In", 0.6723, 0.88, 0.7548], ["O", 0.7567, 0.5594, 0.9428]]}, "definitions": "The barrier for holes is the channel's valence edge less the insulator's, and that for electrons is the insulator's conduction edge less the channel's. By our own rule, the glass's valence edge passes over one filled level for every 20 anions, which in oxides usually puts it 0.2 to 0.7 eV under the highest, and with nitrogen can put it further. Its conduction edge passes over up to as many empty levels that are spread over fewer than ten atoms.", "notes_on_the_results": {"why_null": "Most of this design's stacks have no gap, so charge can cross their interfaces and pin the line-up. The mean barriers are left null, as are those of each stack with no gap."}, "run_times": ["r²SCAN and HSE06 on the channel's crystal in our DFT code (8 atoms): 41 s on 16 vCPUs (AMD EPYC).", "melt, quench and vibrations of the glass with PET-MAD, 6 runs (108 atoms): 2,632 to 2,988 s each on 4 vCPUs (AMD EPYC).", "r²SCAN relaxation of the glass in our DFT code, 6 runs (108 atoms): 119 to 1,068 s each on 16 vCPUs (AMD EPYC, Intel Xeon).", "levels of the glass in our DFT code, once with HSE06 and twice with dielectric-dependent PBE0, 6 runs (108 atoms): 270 to 510 s each on 16 vCPUs (AMD EPYC, Intel Xeon).", "melt and quench of the insulator on the channel with PET-MAD, 10 runs (235 atoms): 576 to 1,310 s each on 16 vCPUs (AMD EPYC, Intel Xeon).", "r²SCAN relaxation of the stack in our DFT code, 10 runs (235 atoms): 218 to 436 s each on 16 vCPUs (AMD EPYC, Intel Xeon)."]}